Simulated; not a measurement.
{"formula": "V5S4", "space_group": "I4/m", "property": "barrier to an atom's migration", "of": {"atom": "S", "mechanism": "vacancy", "path": "the easiest"}, "method": {"name": "r²SCAN in a supercell, on paths from nudged elastic bands in the learned potential PET-OMat", "program": "The DFT code, with UPET 0.3.1 and ASE 3.30 for the paths"}, "notes": ["The barrier is the least energy, above the lowest form of one isolated vacancy, at which the hops that were found join into an endless path. The energy to make the vacancy, its binding to other defects, and zero-point motion are left out.", "The supercell has 54 atoms and repeats every 9.1 Å, with the crystal's lattice held. The vacancy is neutral, since the crystal is a metal.", "The potential's own figures and the size corrections come from structures that the learned potential PET-OMat relaxed and DFT didn't. The potential was trained on PBE.", "Each energy has its own size correction, for the strain between the defect and its periodic copies, which the potential finds in a cell of 216 atoms.", "The search follows a limited number of forms and hops, and can miss a lower path.", "Fixed settings of the search for hops, unless a run says otherwise: BFGS relaxes the defect's forms to 0.015 eV/Å or for 150 steps, whichever comes first. Each hop is first relaxed halfway along, in up to 5 of the roomiest ways past the atoms in between. Only hops that may bear on a barrier, and a few more, get a band, by one of those ways. Another way gets one only if its middle lies below that band's top, so a lower way can be missed. A band starts with 5 to 9 images between its ends, and has springs of 1 eV/Å² and the improved tangent. FIRE moves it to 0.3 eV/Å or for 25 steps, and then, with its top image climbing and looser limits for the others, to 0.04 eV/Å or for 80 steps. A band that passes a resting place is split there. A top image that hasn't settled is then moved on its own, by BFGS. A hop is given up if its ends relax to other places, if over 0.12 eV/Å is left on its top image, or if an atom jumps over 2.2 Å between images. In a larger cell BFGS relaxes each form and saddle to 0.01 eV/Å or for 110 steps, with a saddle kept from moving along its band. Any band still running 120 minutes into the search is stopped, and so is any relaxation at 180 minutes.", "Fixed settings of DFT's correction of a hop: it takes up to 10 quasi-Newton steps, which start from the potential's force constants and move no atom over 0.2 Å. They end once the next is predicted to change the energy by under 0.02 eV, or 0.06 after the last that is allowed, and that change is added. A saddle whose first forces reach 0.15 eV/Å (rms) is also tested by a step off it, if any step is left.", "The remaining notes are on the crystal's structure and ground state.", "r²SCAN can give a metal moments that are too large, or that the real one lacks, and can choose the wrong order."], "caution": "Some of these results are doubtful; see the notes after them.", "structure": {"cell": {"a": 9.061, "c": 3.248}, "sites": [["V", "2a", 0, 0, 0], ["V", "8h", 0.3017, 0.3799, 0], ["S", "8h", 0.0641, 0.2697, 0]], "relaxed_in": "r²SCAN", "starting_structure": "a measured one from the Crystallography Open Database"}, "values": {"barrier_eV": 2.03, "path_crosses_the_crystal": "along c", "hops_calculated_in_DFT": [{"between": "two S sites", "length_Å": 3.25, "direction": "along c", "saddle_above_the_lowest_form_eV": 2.03}], "neighbours_of_the_moving_atom": {"at_the_limiting_saddle": "3 V at 2.22 to 2.35 Å, 1 more V at 2.72 Å and 2 S at 2.77 to 3.13 Å", "nearest_other_atom_there": "V at 3.28 Å", "nearest_V_there_had_they_not_moved": "2.15 to 2.35 Å", "nearest_V_when_it_is_on_its_lattice_site": "6 at 2.37 to 2.51 Å"}, "size_correction_in_the_barrier_eV": -0.05, "by_the_learned_potential_alone": {"barrier_eV": 1.49, "energies_along_the_limiting_hop_without_size_correction_eV": [0.0, 0.44, 1.22, 1.54, 1.51, 1.54, 1.27, 0.47, 0.0], "limiting_hop_bows_by_Å": 0.7}}, "ground_state": {"method": "r²SCAN", "program": "dft", "energy_above_hull_meV_per_atom": 96, "magnetic_order": "antiferromagnetic"}, "notes_on_the_results": {"notes": ["In the potential, and before any correction for the cell's size, the limiting hop has a resting place on the way, 0.03 eV below the saddle.", "The supercell's net moment is 1.3 μB with the vacancy at rest, and 0.3 at the saddle. Each was started from one pattern of spins, and other states of the spins or orbitals, which weren't searched, could shift the barrier.", "On the potential's vacancy and saddle, r²SCAN found forces of 0.17 eV/Å (rms). Relaxing them in r²SCAN moved atoms by up to 0.09 Å. That took 1 step for the vacancy and 1 step for the saddle.", "Of 7 candidate hops, the potential has a finished band for 3. With no correction for the cell's size, it has the limiting hop's top at 1.54 eV. The lowest hops that this calculation left to the potential are one of 3.47 Å, with its top at 2.10 eV; one of 3.55 Å in the ab plane, at 2.85 eV. Those with no finished band include one of 3.76 Å, whose roughly relaxed middle lies at 3.93 eV.", "Joining hops into one network in all three directions takes 3.38 eV, by a calculation that rests partly on structures which only the potential relaxed.", "To the potential this lattice is stretched, with a mean tension of 4.9 GPa, which can shift its own values. PET-OMat takes no spins as input, and learned mostly from parallel ones.", "In the supercell the potential has 1.54 eV for the saddle that limits its own easiest path, and on the same structures, with no atom moved, a second potential, MACE-MPA-0, has 1.31 eV."]}, "run_times": {"this_property": ["The learned potential PET-OMat, relaxations and nudged elastic bands for a vacancy's hops, then single points of the smaller cell in MACE-MPA-0 (53 atoms, at least 3 paths, minima and saddles relaxed again with 215 atoms): 99 s on 16 vCPUs (AMD EPYC).", "The learned potential PET-OMat, finite-difference Hessian to precondition DFT's steps, 2 runs (53 atoms): 36 to 37 s each on 4 vCPUs (AMD EPYC).", "r²SCAN single point, 5 runs (53 atoms, 96 k-points, spin-polarised): 4.3 to 6.6 min each on 16 vCPUs (AMD EPYC), summing to 27 min.", "Together these used 7.8 vCPU-hours."]}}